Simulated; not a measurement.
{"material": "amorphous Be₀.₆P₀.₄O₁.₆ on SiGe₃", "family": "amorphous insulators on silicon, germanium and other cubic channels", "design": {"channel": "SiGe3", "host": "Be", "guest": "P", "share": 0.4, "nitrogen": 0}, "what": "band alignment of amorphous Be₀.₆P₀.₄O₁.₆ and SiGe₃(001), as the mean of 10 stacks", "method": "A stack is periodic, with two abrupt interfaces on SiGe₃(001), and has no native oxide, interlayer, hydrogen or fixed charge. The insulator has just enough extra anions to take the electrons of the faces' cut bonds. The channel is an unstrained, ordered cell of eight atoms, and not a random alloy. The insulator was melted and quenched between the faces by the learned potential PET-MAD, with every mass set to 25 u, under restraints that keep the channel whole, its back bonds free of anions, the anions apart and the film unpolarised. Then r²SCAN relaxed it for up to about eight steps at one k-point, with the channel's inner planes held, and lined up the two sides by the potentials at their atoms. The insulator's edges are medians over 6 cells of the glass alone, which PET-MAD quenched and r²SCAN relaxed. They are from PBE0 with 1/ε∞ of exact exchange, in one snapshot of PET-MAD's zero-point and 300 K vibrations. The channel's edges are HSE06's at r²SCAN's lattice, with the valence edge raised as spin–orbit coupling raises r²SCAN's. The code is our DFT code, but for the channel's lattice and spin–orbit shift and the glass's ε∞, which are VASP's. The optical permittivity is from r²SCAN in VASP.", "check_against_measurements": {"summary": "This method failed its check, against internal photoemission from one group on 12 channels and photoemission from seven groups on silicon. Between channels, a change in the insulator's conduction edge over the channel's valence edge was 0.68 eV off (root mean square), where 0.5 was allowed and predicting no change gives 0.70. A change of insulator was 0.69 eV off for electrons, against 0.64, and 0.87 for holes, against 0.92. Without silica, both were about twice as far off as predicting no change. Against internal photoemission, the conduction edges of insulators other than silica lay 0.5 eV too low on silicon, on average, and 0.5 eV too high on germanium. Barriers for holes were 0.7 eV too high on average, and Al₂O₃'s and HfO₂'s on silicon 0.9 to 2.3 eV too high. Nine of the alloy channels weren't compared, SiGe among them. The channel's gap, which the barrier for electrons subtracts, is unchecked, as are the density, the permittivity and the bonds.", "properties": {}}, "caveats": ["The potential feels no long-range field, and it sets where the ions near the interface end up, and so the interface's dipole. Melting eight pairs again in r²SCAN moved their mean barriers by up to 0.7 eV, and the standard errors leave that out.", "A stack has a gap if r²SCAN gives it over 0.3 eV at its one k-point. The others are averaged in, and the mean is unsound if they are the majority.", "By our own rule, a cell is partly crystallised if its cations' strongest Bragg peak is over half a perfect crystal's. Glassy ones have 0.15 to 0.4 of it, and some lie between.", "The hybrid's gaps of these glasses can miss those of real films by about 2 eV either way. Silica's is 9.9 eV against a measured 8.9 (Afanas'ev and Stesmans, 2000)."], "percent_of_stacks_with_a_gap": 80.0, "channel_gap_ev": 0.817, "values": {"electron_barrier_ev": 4.428, "hole_barrier_ev": 4.246, "insulator_gap_ev": 9.491, "density_g_cm3": 2.199, "optical_permittivity": 2.222}, "standard_errors_of_sampling": {"electron_barrier_ev": 0.294, "hole_barrier_ev": 0.321, "insulator_gap_ev": 0.104, "density_g_cm3": 0.047, "optical_permittivity": 0.029}, "standard_deviation_between_stacks_ev": 0.913, "with_the_glass_edges_from": {"r2scan": {"electron_barrier_ev": 3.342, "hole_barrier_ev": 1.798}, "hse06": {"electron_barrier_ev": 3.599, "hole_barrier_ev": 2.693}, "dielectric_dependent_pbe0_at_rest": {"electron_barrier_ev": 4.609, "hole_barrier_ev": 4.554}}, "partly_crystallised_but_counted_with_the_rest": {"stacks": "0 of 10", "cells_of_the_glass": "0 of 6"}, "definitions": "The barrier for holes is the channel's valence edge less the insulator's, and that for electrons is the insulator's conduction edge less the channel's. By our own rule, the glass's valence edge passes over one filled level for every 20 anions, which in oxides usually puts it 0.2 to 0.7 eV under the highest, and with nitrogen can put it further. Its conduction edge passes over up to as many empty levels that are spread over fewer than ten atoms.", "run_times": ["r²SCAN and HSE06 on the channel's crystal in our DFT code (8 atoms): 227 s on 16 vCPUs (AMD EPYC).", "melt, quench and vibrations of the glass with PET-MAD, 6 runs (130 atoms): 2,276 to 2,643 s each on 4 vCPUs (Intel Xeon).", "r²SCAN relaxation of the glass in our DFT code, 6 runs (130 atoms): 268 to 477 s each on 16 vCPUs (Intel Xeon).", "levels of the glass in our DFT code, once with HSE06 and twice with dielectric-dependent PBE0, 6 runs (130 atoms): 238 to 381 s each on 16 vCPUs (AMD EPYC, Intel Xeon).", "melt and quench of the insulator on the channel with PET-MAD, 10 runs (247 atoms): 961 to 1,421 s each on 16 vCPUs (AMD EPYC, Intel Xeon).", "r²SCAN relaxation of the stack in our DFT code, 10 runs (247 atoms): 267 to 644 s each on 16 vCPUs (Intel Xeon)."]}